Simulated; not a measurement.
{"formula": "Rh", "space_group": "Fm-3m", "property": "the elastic constants, and the bulk, shear and Young's moduli, in HSE06+D3", "method": {"name": "small strains in HSE06, starting from the crystal as relaxed in HSE06+D3", "program": "dft", "run_in": "HSE06+D3", "as_run": ["The DFT code strained the relaxed crystal in HSE06+D3. Its stresses are corrected for a coarse k-mesh by runs of r²SCAN+rVV10. r²SCAN has next to no gap there, so that correction is rough."], "in_general": "The crystal is relaxed in HSE06, with D3 dispersion if its ground state is in HSE06+D3 or has layers, chains or molecules, and strained slightly along each independent direction, in its magnetic order. Each cell's atoms are relaxed on a coarse k-mesh, and r²SCAN's change of stress on a fine one corrects for that, except in magnetic, correlated or nearly gapless insulators. The moduli are Hill's means at 0 K. The DFT code relaxes the crystal and each strained cell's atoms, and gives the stresses. Our own scripts combine them and fit the constants."}, "caution": "Some of these results are doubtful; see the notes after them.", "structure": {"cell": {"a": 3.735}, "sites": [["Rh", "4a", 0, 0, 0]], "relaxed_in": "HSE06+D3", "starting_structure": "a measured one from the Crystallography Open Database"}, "values": {"bulk_modulus_in_HSE06+D3_in_GPa": 329, "shear_modulus_in_HSE06+D3_in_GPa": 197, "Young's_modulus_in_HSE06+D3_in_GPa": 492}, "notes_on_the_results": {"notes": ["The DFT code strained the relaxed crystal in HSE06+D3. Its stresses are corrected for a coarse k-mesh by runs of r²SCAN+rVV10. r²SCAN has next to no gap there, so that correction is rough.", "Elastic constants in GPa (atoms relaxed under strains of about 2%): C₁₁ = 527, C₁₂ = 231, C₄₄ = 237.", "A polycrystal, by Hill's mean: bulk modulus 329 GPa, shear modulus 197 GPa, Young's modulus 492 GPa, Poisson's ratio 0.25.", "With 4,913 k-points on the coarse mesh in place of 3,375, the bulk and shear moduli are 330 and 196 GPa, and single strains' stiffnesses move by up to 1%.", "Held at the hybrid's lattice and not its own, and with its atoms relaxed, r²SCAN+rVV10 gives a bulk modulus of 363 GPa and a shear modulus of 195 GPa."], "on_the_method": {"caveats": ["With 4,913 k-points on the coarse mesh in place of 3,375, the bulk and shear moduli are 330 and 196 GPa, and single strains' stiffnesses move by up to 1%."]}}, "run_times": {"this_calculation": ["r²SCAN+rVV10 relaxation in a fixed cell for the elastic constants (1 atom, 31×31×31 k-mesh, 1 step): 4 s on 4 vCPUs (AMD EPYC).", "r²SCAN+rVV10 relaxation in a fixed cell for the elastic constants, 2 runs (1 atom, 31×31×31 k-mesh, 1 step): 8 to 10 s each on 16 vCPUs (AMD EPYC).", "HSE06+D3 relaxation in a fixed cell for the elastic constants, 2 runs (1 atom, 15×15×15 k-mesh, 1 step): 40 to 41 s each on 16 vCPUs (AMD EPYC).", "r²SCAN+rVV10 single point for the elastic constants, 6 runs (1 atom): from 2 s (15×15×15 k-mesh) to 21 s (31×31×31 k-mesh) on 4 vCPUs, summing to 50 s.", "HSE06+D3 single point for the elastic constants, 2 runs (1 atom, 17×17×17 k-mesh): 77 to 79 s each on 16 vCPUs (AMD EPYC).", "Together these used 72 vCPU-minutes."]}}